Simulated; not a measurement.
{"formula": "Sc2RuCuGa4", "space_group": "Amm2", "property": "optical response and colour of a metal", "method": {"name": "r²SCAN", "program": "dft", "known_error": "In our tests on 21 metals, its reflectance near 633 nm missed the measured one by 4 percentage points in the median, but by 19 to 28 in copper, TiN and AuAl₂, and in an earlier test by 38 in VN."}, "notes": ["The spectrum is that of independent particles, without local fields or spin–orbit coupling. The free electrons' damping isn't calculated, but taken as 0.1 eV. The transitions between bands are smeared by 0.1 eV, and their lifetimes, which would smooth peaks and dips, are left out.", "A reflectance is a flat surface's at normal incidence, and the colour is that of its mirror reflection in daylight. They and ε are means over polarisations. The film is free-standing and has that mean ε, and the sunlight is AM1.5G. The sphere is far smaller than the wavelength, and a value for a range is a mean over photon energy.", "The lowest plasmon is taken as the first energy at which ε₁ rises through zero with an ε₂ under 2, or under 5 if that zero is sharp. The strongest peak of energy loss can lie far higher. Over 8 eV ε₁ often grazes zero, so the plasmon can be many eV wide, and another zero could have counted. Its energy hasn't been tested against measurement."], "structure": {"cell": {"a": 6.569, "b": 4.073, "c": 9.725}, "sites": [["Sc", "2a", 0, 0, 0], ["Sc", "2b", 0.5, 0, 0.1553], ["Ru", "2a", 0, 0, 0.2837], ["Cu", "2b", 0.5, 0, 0.8688], ["Ga", "4c", 0.2045, 0, 0.7085], ["Ga", "4c", 0.3062, 0, 0.4426]], "relaxed_in": "r²SCAN", "starting_structure": "a calculated one from the Open Quantum Materials Database"}, "values": {"unscreened_plasma_energy_of_free_electrons_eV": 3.75, "least_unscreened_plasma_energy_over_polarisations_eV": 2.84, "polarisation_of_plasmon_and_onset": "along b", "lowest_plasmon_eV": 14.7, "interband_onset_eV": null, "reflectance_percent": {"450 nm": 50, "550 nm": 50, "633 nm": 55, "650 nm": 55}, "permittivity_at_633_nm": {"ε1": 1.0, "ε2": 22}, "interband_ε2": {"0.5 eV": 50, "0.75 eV": 36, "1 eV": 26, "1.25 eV": 29, "1.5 eV": 23, "2 eV": 21, "3 eV": 16, "5 eV": 9.8}, "colour_CIELAB": {"L*": 77, "a*": 3, "b*": 1, "C*": 3}, "sunlight_absorbed_by_an_opaque_piece_percent": 44, "daylight_through_a_10_nm_film_percent": 24, "width_of_hyperbolic_range_eV": 0.0, "absorption_of_a_small_sphere_in_water_um2_per_um3": {"400 to 700 nm": 14, "700 to 1350 nm": 5.5}, "mean_interband_ε2_from_800_to_2500_nm": 31}, "ground_state": {"method": "r²SCAN", "program": "dft", "energy_above_hull_meV_per_atom": 28, "magnetic_order": "none"}, "notes_on_the_results": {"notes": ["The free electrons' plasma energy is 3.75 eV (2.8 along a, 4.8 along b and 3.3 along c). The plasmon is given for light polarised along b, where the crystal conducts best. That polarisation's ε₁ first rises through zero at 1.38 eV, but with an ε₂ of 22 that is too damped to count as a plasmon. The lowest zero that is sharp, or has little loss, is the plasmon at 14.70 eV.", "For light polarised along b, the ε₂ of the transitions between bands is already over 1 at 0.3 eV, the lowest energy that is looked at, so no onset is given. A clear window, in which it stays under 1 just above the plasmon, is looked for only where the plasmon lies under 5 eV.", "At 633 nm, by axis, ε is −0.16 + 29i along a, −3.8 + 17i along b and 7.0 + 20i along c. Depending on the polarisation, it reflects 59% along a, 56% along b and 49% along c, a contrast of 10 points.", "The absorption of a small sphere of it in water has no strong, clear peak between 0.5 and 5 eV, but rises to 52 μm² per μm³ by 5 eV. The sphere's plasmon needs ε₁ near −3.5 and a small ε₂.", "From 1.54 eV to 4.42 eV, ε₁ is negative for one polarisation and positive for another, and that is the widest of several such stretches. But to count as hyperbolic it has to be larger in size than ε₂ in both, and no such range is 0.05 eV wide. Within that stretch it comes nearest at 3.44 eV, where ε is −3.1 + 11i along a, 2.8 + 11i along b and −1.4 + 12i along c."]}, "run_times": {"this_property": ["r²SCAN single point with independent-particle optics (8 atoms, 540 k-points, 270-point k-mesh for the optics, 111 bands, k·p interpolation between the k-points): 94 s on 4 vCPUs (AMD EPYC)."]}}